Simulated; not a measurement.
{"formula": "C12H14N2O", "space_group": "P2_1", "property": "band gap under pressure", "method": {"name": "r²SCAN+rVV10, from cells of slightly less and more volume with the shape and atoms relaxed, at 0 K", "program": "dft", "known_error": "In our tests of r²SCAN on nine mostly stiff crystals without moments, the gap's dE/d ln V was on average 1.0 eV from the measured one and its dE/dP 7 meV per GPa, though a soft crystal's error per GPa can be many times that."}, "notes": ["Its molecules, chains or layers are only weakly bound to one another, so the modulus, and any slope per GPa, is rough.", "The remaining notes are on the crystal's structure and ground state.", "In a crystal of molecules, the gap in r²SCAN+rVV10 was typically 35 to 45% narrower than by G₀W₀ in our tests."], "caution": "Some of these results are doubtful; see the notes after them.", "values": {"gap_slope_with_pressure_meV_per_GPa": -63.8, "gap_slope_with_log_volume_eV": 0.77, "least_direct_gap_slope_with_log_volume_eV": -0.06, "hydrostatic_bulk_modulus_GPa": 12.1}, "structure": {"cell": {"a": 7.787, "b": 5.848, "c": 11.439, "beta": 90.06}, "sites": [["C", "2a", 0.02, 0, 0.3932], ["C", "2a", 0.063, 0.3407, 0.3188], ["C", "2a", 0.1095, 0.7994, 0.6711], ["C", "2a", 0.1687, 0.8899, 0.9902], ["C", "2a", 0.221, 0.0334, 0.0803], ["C", "2a", 0.244, 0.6758, 0.9768], ["C", "2a", 0.3284, 0.1075, 0.369], ["C", "2a", 0.3497, 0.9663, 0.1581], ["C", "2a", 0.3701, 0.6055, 0.0553], ["C", "2a", 0.4121, 0.2751, 0.454], ["C", "2a", 0.416, 0.1268, 0.2499], ["C", "2a", 0.4217, 0.749, 0.1457], ["H", "2a", 0.0482, 0.8337, 0.4295], ["H", "2a", 0.0709, 0.9475, 0.9294], ["H", "2a", 0.1336, 0.4858, 0.2858], ["H", "2a", 0.1645, 0.2021, 0.0884], ["H", "2a", 0.215, 0.9122, 0.6916], ["H", "2a", 0.2053, 0.565, 0.9053], ["H", "2a", 0.2847, 0.3764, 0.5923], ["H", "2a", 0.3429, 0.9337, 0.4025], ["H", "2a", 0.3875, 0.4502, 0.4237], ["H", "2a", 0.4038, 0.3033, 0.2197], ["H", "2a", 0.4312, 0.4406, 0.044], ["H", "2a", 0.4474, 0.5946, 0.7357], ["H", "2a", 0.4488, 0.7483, 0.5521], ["H", "2a", 0.4774, 0.1961, 0.7943], ["O", "2a", 0.3581, 0.2445, 0.5703], ["N", "2a", 0.1352, 0.5857, 0.6244], ["N", "2a", 0.1438, 0.1479, 0.3605]], "relaxed_in": "r²SCAN+rVV10", "starting_structure": "a measured one from the Crystallography Open Database"}, "ground_state": {"method": "r²SCAN+rVV10", "program": "dft", "energy_above_hull_meV_per_atom": 169, "band_gap_eV": 4.34, "magnetic_order": "none"}, "notes_on_the_results": {"notes": ["With 2% less and more volume (steps of 0.02 in ln V), and the shape and atoms relaxed, the pressure changes by +0.26 and −0.22 GPa, which is a bulk modulus of 12.1 GPa. Each 1% of volume changes a by 0.22%, b by 0.41% and c by 0.37%, and the angles too.", "The r²SCAN+rVV10 gap changes by −15 meV when squeezed and by +15 meV when stretched, so dE/d ln V is 0.77 eV and dE/dP is −63.8 meV per GPa.", "The least direct gap changes by +1 meV when squeezed and by −1 meV when stretched, so its dE/d ln V is −0.06 eV and its dE/dP is 4.9 meV per GPa.", "A slope of under 1 eV in the volume is within the method's error, so even its sign is unsure.", "The remaining notes are on the crystal's structure and ground state.", "Its volume ends 8% smaller than in the measured structure from which it began. The calculation leaves out thermal and zero-point expansion."]}, "run_times": {"this_property": ["r²SCAN+rVV10 relaxation in a fixed cell, 9 runs (58 atoms, 80 k-points): from 28 s (4 steps) to 2.0 min (9 steps) on 16 vCPUs, summing to 9.2 min.", "r²SCAN+rVV10 single point with band energies, 3 runs (58 atoms, 18 k-points, bands at 39 k-points): 30 s each on 16 vCPUs (Intel Xeon), summing to 90 s.", "Together these used 2.8 vCPU-hours."]}}